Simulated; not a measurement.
{"material": "amorphous Ti₅₃Ta₂₇La₂₀ oxide", "family": "optical oxide films and glasses", "design": {"base": "Ti", "second": "La", "second_percent": 20, "third": "Ta", "third_percent": 27, "fourth": null, "fourth_percent": 0}, "nominal_atomic_percent": {"La": 6.59, "O": 67.05, "Ta": 8.9, "Ti": 17.46}, "method": "One cell of this glass, which learned potentials quenched from the melt and DFT then relaxed. One cell's values scatter about the glass's. Springs kept the hot anions from pairing. So fast a quench leaves more disorder than a real glass has, and the composition may really crystallise or unmix. VASP then calculated the cells in r²SCAN+rVV10 at one k-point, without spin. A cell counts as relaxed if no force is over 0.15 eV/Å. A learned potential proposes how the ions follow a strain or a field, and directions in which it slides are pinned. That can leave one cell's modulus a fifth too high. The moduli are Voigt's averages, an upper bound. Neighbours are counted within 1.32 times the cation's usual distance to its three nearest anions, and their means are over the cations. The mean bond length averages each kind of bond's median. The formation energy is from the elements' crystals and molecules, whose runs had their own cutoff and k-meshes, with no correction. The electrons' responses are plain r²SCAN's. The spectrum is of independent electrons on a finer mesh, with the empty bands raised by HSE06's shift. Tauc's line is fitted where α is 30,000 to 200,000 per cm, and no gap is given where it ends well below the cells' lowest transitions. The index is at 633 nm, from ε∞ in a finite field, with that spectrum's dispersion.", "check_against_measurements": {"summary": "Against measurements on dense films and bulk glasses of oxides and oxynitrides, this method's mean error, and its root-mean-square error in a change, were: density 1% low and 5% (45 cases); Young's modulus 18% low and 21% (29 cases); index 1% high and 3% (34 cases); dielectric constant κ 3% low and 37% (76 cases); Tauc gap 13% low and 23% (31 cases, and 1 with no value). Over amorphous materials of all sorts, they were 1% high and 2% for 50 bond lengths, and 1% high and 13% for 53 coordination numbers. No formation energy or thermal conductivity was compared.", "properties": {"density": {"bar": "met", "least_change_taken_as_resolved": "12%"}, "Young's modulus": {"bar": "missed, with an error in a change of 21% (23% among films), against a bar of 11% and 64% for predicting no change", "least_change_taken_as_resolved": "26%"}, "refractive index": {"bar": "missed, with an error in a change of 4.1% among films, against a bar of 3.5% and 19% for predicting no change", "least_change_taken_as_resolved": "7%"}, "dielectric constant κ": {"bar": "missed, with an error in a change of 37% (45% among films), against a bar of 15% and 90% for predicting no change", "least_change_taken_as_resolved": "57%"}, "Tauc gap": {"bar": "missed, with an error in a change of 23%, against a bar of 9% and 39% for predicting no change", "least_change_taken_as_resolved": "26%"}, "mean bond length": {"bar": "missed, with an error in a change of 2.7% among films, against a bar of 2% and 22% for predicting no change", "least_change_taken_as_resolved": "4%"}, "mean coordination number": {"bar": "missed, with an error in a change of 13% (15% among films), against a bar of 10% and 69% for predicting no change", "least_change_taken_as_resolved": "17%"}}}, "atoms_in_the_cell": {"La": 6, "O": 70, "Ta": 10, "Ti": 18}, "density_g_per_cm3": 5.858, "youngs_modulus_gpa": 95.56, "mean_coordination": 6.147, "mean_bond_length_angstrom": 2.111, "formation_energy_ev_per_atom": -3.314, "static_dielectric_constant": 33.34, "refractive_index": 2.246, "tauc_gap_ev": 4.207, "bulk_modulus_gpa": 77.36, "shear_modulus_gpa": 36.921, "electronic_dielectric_constant": 4.805, "hse06_gap_between_levels_at_gamma_ev": 4.254, "failures": [], "structure_from_the_learned_potential": {"cubic_cell_side_angstrom": 10.969, "positions_angstrom": {"La": [[7.315, 7.695, 10.478], [2.932, 9.338, 3.653], [7.914, 10.439, 7.331], [3.956, 2.357, 2.122], [1.402, 4.351, 7.663], [7.678, 1.025, 0.927]], "O": [[3.276, 10.919, 5.53], [5.553, 6.062, 0.774], [2.792, 2.911, 9.038], [9.637, 0.761, 5.854], [9.733, 3.951, 7.798], [6.869, 5.483, 9.334], [8.226, 8.042, 7.933], [9.84, 4.147, 5.001], [5.593, 9.218, 3.791], [0.438, 2.552, 5.925], [7.467, 7.318, 4.993], [3.3, 10.006, 0.033], [1.617, 7.297, 4.348], [3.747, 5.277, 3.279], [5.039, 8.324, 9.632], [1.787, 10.694, 2.141], [0.937, 8.429, 6.707], [4.202, 7.46, 4.847], [0.32, 2.374, 8.861], [8.668, 3.148, 2.348], [7.782, 2.653, 5.223], [3.759, 7.97, 1.998], [6.252, 9.912, 0.562], [8.284, 9.881, 9.886], [5.574, 1.095, 5.994], [8.561, 8.028, 1.419], [9.788, 9.107, 5.799], [5.137, 1.26, 10.783], [5.573, 7.113, 7.131], [1.178, 8.089, 0.95], [6.185, 3.385, 1.724], [7.45, 5.09, 6.496], [6.839, 1.235, 3.081], [1.652, 4.801, 5.173], [7.627, 3.056, 10.296], [2.7, 6.445, 6.917], [1.465, 0.512, 7.282], [3.167, 2.496, 6.259], [5.875, 10.667, 8.525], [7.832, 10.397, 4.586], [0.193, 4.199, 2.518], [0.986, 5.118, 9.821], [10.579, 6.167, 0.978], [4.779, 3.788, 10.617], [1.032, 0.013, 10.059], [5.509, 3.253, 7.852], [9.478, 0.548, 2.663], [10.483, 7.447, 9.347], [0.746, 10.801, 4.839], [8.504, 1.813, 7.883], [4.268, 5.604, 8.746], [4.395, 0.424, 3.222], [7.725, 5.012, 3.609], [9.881, 6.518, 3.55], [10.424, 9.682, 0.67], [3.684, 0.675, 8.698], [4.593, 4.865, 6.028], [9.505, 1.164, 10.343], [8.04, 5.353, 0.887], [10.029, 6.543, 6.223], [10.542, 8.957, 3.398], [10.232, 9.913, 8.153], [1.984, 2.786, 0.793], [10.175, 3.681, 10.955], [5.274, 3.062, 4.162], [2.334, 5.622, 0.832], [5.871, 9.703, 6.176], [2.296, 7.574, 9.516], [1.882, 2.31, 3.843], [3.619, 9.096, 7.436]], "Ta": [[9.345, 2.87, 9.415], [9.678, 10.583, 4.165], [3.794, 7.401, 8.428], [4.975, 10.3, 10.291], [3.908, 6.221, 1.697], [5.943, 0.047, 4.286], [4.378, 10.743, 7.131], [5.942, 5.291, 7.722], [0.905, 4.232, 0.692], [9.338, 2.633, 6.285]], "Ti": [[1.522, 9.925, 0.643], [0.599, 3.701, 4.303], [9.154, 4.93, 2.219], [6.517, 4.422, 0.235], [4.55, 2.555, 9.393], [0.377, 10.066, 6.626], [8.482, 5.815, 5.178], [4.844, 3.005, 5.924], [1.719, 1.264, 8.941], [10.22, 7.904, 1.795], [0.859, 6.884, 10.454], [7.152, 3.17, 3.484], [9.977, 10.371, 10.039], [1.907, 1.325, 5.378], [5.863, 8.047, 5.316], [9.92, 7.886, 7.628], [3.174, 6.003, 5.21], [10.89, 7.584, 4.787]]}}, "structure_relaxed_by_dft": {"cubic_cell_side_angstrom": 10.944, "positions_angstrom": {"La": [[7.281, 7.708, 10.486], [2.947, 9.293, 3.566], [7.838, 10.438, 7.282], [3.978, 2.423, 2.102], [1.412, 4.326, 7.642], [7.629, 0.999, 0.908]], "O": [[3.347, 10.889, 5.384], [5.616, 6.073, 0.74], [2.787, 2.916, 9.028], [9.623, 0.741, 5.835], [9.722, 3.943, 7.771], [6.859, 5.496, 9.321], [8.153, 8.049, 7.936], [9.845, 4.132, 4.996], [5.596, 9.196, 3.751], [0.461, 2.509, 5.906], [7.476, 7.322, 4.994], [3.267, 10.02, 0.079], [1.629, 7.284, 4.371], [3.745, 5.192, 3.172], [4.984, 8.327, 9.609], [1.696, 10.675, 2.148], [0.904, 8.375, 6.747], [4.225, 7.399, 4.766], [0.325, 2.339, 8.792], [8.718, 3.129, 2.4], [7.77, 2.661, 5.243], [3.79, 7.899, 1.954], [6.207, 9.883, 0.586], [8.201, 9.946, 9.872], [5.595, 1.104, 6.018], [8.526, 7.993, 1.464], [9.774, 9.051, 5.782], [5.193, 1.276, 10.748], [5.524, 7.12, 7.108], [1.189, 8.075, 0.984], [6.24, 3.358, 1.722], [7.401, 5.08, 6.483], [6.865, 1.223, 3.098], [1.673, 4.76, 5.159], [7.603, 3.059, 10.247], [2.685, 6.458, 6.878], [1.594, 0.431, 7.261], [3.199, 2.416, 6.28], [5.806, 10.611, 8.477], [7.787, 10.364, 4.616], [0.23, 4.201, 2.52], [0.924, 5.141, 9.76], [10.573, 6.147, 1.003], [4.732, 3.804, 10.686], [0.992, 0.022, 10.028], [5.495, 3.281, 7.873], [9.429, 0.482, 2.639], [10.412, 7.494, 9.378], [0.753, 10.745, 4.851], [8.507, 1.781, 7.881], [4.231, 5.625, 8.75], [4.416, 0.434, 3.102], [7.707, 4.993, 3.613], [9.871, 6.467, 3.576], [10.365, 9.605, 0.625], [3.682, 0.684, 8.766], [4.549, 4.849, 6.028], [9.505, 1.177, 10.36], [8.063, 5.314, 0.903], [9.988, 6.522, 6.243], [10.521, 8.908, 3.404], [10.16, 9.903, 8.123], [1.996, 2.802, 0.777], [10.153, 3.674, 10.932], [5.288, 3.033, 4.173], [2.317, 5.654, 0.73], [5.766, 9.694, 6.131], [2.242, 7.632, 9.459], [1.916, 2.294, 3.824], [3.563, 9.126, 7.404]], "Ta": [[9.336, 2.853, 9.392], [9.641, 10.528, 4.165], [3.751, 7.422, 8.37], [4.938, 10.28, 10.273], [3.928, 6.159, 1.604], [5.888, 0.059, 4.274], [4.305, 10.789, 7.112], [5.91, 5.309, 7.723], [0.898, 4.242, 0.673], [9.344, 2.62, 6.276]], "Ti": [[1.476, 9.915, 0.639], [0.613, 3.668, 4.286], [9.173, 4.914, 2.256], [6.558, 4.424, 0.237], [4.549, 2.592, 9.424], [0.391, 10.021, 6.643], [8.449, 5.798, 5.178], [4.862, 3.0, 5.932], [1.738, 1.247, 8.927], [10.201, 7.884, 1.798], [0.861, 6.893, 10.424], [7.171, 3.141, 3.49], [9.92, 10.354, 10.0], [1.931, 1.283, 5.33], [5.847, 8.044, 5.269], [9.849, 7.869, 7.642], [3.149, 5.996, 5.184], [10.86, 7.546, 4.808]]}}, "run_times": ["melt and quench on the learned potential PET-MAD-S 1.6 (with VASP's single points, to correct its pressure), 6 runs (103 to 104 atoms): 8,333 to 12,894 s each on 4 vCPUs (AMD EPYC).", "r²SCAN+rVV10 relaxation in VASP, 6 runs (103 to 104 atoms): 512 to 4,664 s each on 16 vCPUs (AMD EPYC, Intel Xeon).", "r²SCAN response to a field in VASP, 4 runs (103 to 104 atoms): 2,698 to 6,943 s each on 16 vCPUs (AMD EPYC, Intel Xeon).", "r²SCAN+rVV10 force constants in VASP, 4 runs (103 to 104 atoms): 977 to 2,395 s each on 16 vCPUs (AMD EPYC, Intel Xeon).", "r²SCAN+rVV10 elastic constants in VASP, 6 runs (103 to 104 atoms): 1,675 to 3,635 s each on 16 vCPUs (AMD EPYC, Intel Xeon).", "HSE06 levels in VASP, 4 runs (103 to 104 atoms): 422 to 857 s each on 16 vCPUs (AMD EPYC, Intel Xeon).", "r²SCAN optical spectrum in VASP, 4 runs (103 to 104 atoms): 841 to 1,254 s each on 16 vCPUs (AMD EPYC, Intel Xeon)."]}